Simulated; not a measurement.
{"formula": "InF3", "space_group": "Pm-3m", "property": "band gap under pressure", "method": {"name": "r²SCAN, from cells of slightly less and more volume with the shape and atoms relaxed, at 0 K", "program": "dft", "known_error": "In our tests of r²SCAN on nine mostly stiff crystals without moments, the gap's dE/d ln V was on average 1.0 eV from the measured one and its dE/dP 7 meV per GPa, though a soft crystal's error per GPa can be many times that."}, "notes": ["The remaining notes are on the crystal's structure and ground state.", "The gap of a halide in r²SCAN is typically 25 to 35% too narrow, by our tests."], "caution": "Some of these results are doubtful; see the notes after them.", "values": {"gap_slope_with_pressure_meV_per_GPa": null, "gap_slope_with_log_volume_eV": null, "least_direct_gap_slope_with_log_volume_eV": -10.4, "hydrostatic_bulk_modulus_GPa": 97.0}, "structure": {"cell": {"a": 4.136}, "sites": [["In", "1a", 0, 0, 0], ["F", "3d", 0.5, 0, 0]], "relaxed_in": "r²SCAN", "starting_structure": "a calculated one from the Open Quantum Materials Database"}, "ground_state": {"method": "r²SCAN", "program": "dft", "energy_above_hull_meV_per_atom": 18, "band_gap_eV": 4.92, "magnetic_order": "none"}, "notes_on_the_results": {"notes": ["With 2% less and more volume (steps of 0.02 in ln V), and the shape and atoms relaxed, the pressure changes by +2.03 and −1.85 GPa, which is a bulk modulus of 97.0 GPa.", "The r²SCAN gap changes by +115 meV when squeezed and by −190 meV when stretched. Those make no single slope. The squeezed side alone gives a dE/d ln V of −5.76 eV and the stretched side −9.51, and neither counts as a result.", "The least direct gap changes by +210 meV when squeezed and by −208 meV when stretched, so its dE/d ln V is −10.43 eV and its dE/dP is 107.6 meV per GPa.", "The remaining notes are on the crystal's structure and ground state.", "The crystal's relaxation began in space group R-3m with 4 atoms in the primitive cell, and ended within 0.03 Å of the higher symmetry of space group Pm-3m.", "The crystal lies 18 meV per atom above another structure of this formula, a measured one (COD 1535574) in space group R-3c."]}, "run_times": {"this_property": ["r²SCAN relaxation in a fixed cell, 3 runs (4 atoms, 9×9×9 k-mesh, 1 step): 5 s each on 4 vCPUs (AMD EPYC), summing to 15 s.", "r²SCAN single point with band energies, 3 runs (4 atoms, 128 k-points, bands at 20 k-points): 4 s each on 4 vCPUs (AMD EPYC), summing to 12 s.", "Together these used 1.8 vCPU-minutes."]}}